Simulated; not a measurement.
{"material": "amorphous Al₆₁Si₂₁La₁₈ oxynitride with 40% N", "family": "amorphous high-κ oxides", "design": {"base": "Al", "second": "Si", "second_percent": 21, "third": "La", "third_percent": 18, "fourth": null, "fourth_percent": 0, "nitrogen": 40}, "nominal_atomic_percent": {"Al": 26.1, "La": 7.7, "N": 22.89, "O": 34.33, "Si": 8.98}, "method": "One cell of this glass, which learned potentials quenched from the melt and DFT then relaxed. One cell's values scatter about the glass's. Springs kept the hot anions from pairing. So fast a quench leaves more disorder than a real glass has, and the composition may really crystallise or unmix. VASP then calculated the cells in r²SCAN+rVV10 at one k-point, without spin. A cell counts as relaxed if no force is over 0.15 eV/Å. A learned potential proposes how the ions follow a strain or a field, and directions in which it slides are pinned. That can leave one cell's modulus a fifth too high. The moduli are Voigt's averages, an upper bound. Neighbours are counted within 1.32 times the cation's usual distance to its three nearest anions, and their means are over the cations. The mean bond length averages each kind of bond's median. The formation energy is from the elements' crystals and molecules, whose runs had their own cutoff and k-meshes, with no correction. The electrons' responses are plain r²SCAN's. The spectrum is of independent electrons on a finer mesh, with the empty bands raised by HSE06's shift. Tauc's line is fitted where α is 30,000 to 200,000 per cm, and no gap is given where it ends well below the cells' lowest transitions. The index is at 633 nm, from ε∞ in a finite field, with that spectrum's dispersion.", "check_against_measurements": {"summary": "Against measurements on dense films and bulk glasses of oxides and oxynitrides, this method's mean error, and its root-mean-square error in a change, were: density 1% low and 5% (45 cases); Young's modulus 18% low and 21% (29 cases); index 1% high and 3% (34 cases); dielectric constant κ 3% low and 37% (76 cases); Tauc gap 13% low and 23% (31 cases, and 1 with no value). Over amorphous materials of all sorts, they were 1% high and 2% for 50 bond lengths, and 1% high and 13% for 53 coordination numbers. No formation energy or thermal conductivity was compared.", "properties": {"density": {"bar": "met", "least_change_taken_as_resolved": "12%"}, "Young's modulus": {"bar": "missed, with an error in a change of 21% (23% among films), against a bar of 11% and 64% for predicting no change", "least_change_taken_as_resolved": "26%"}, "refractive index": {"bar": "missed, with an error in a change of 4.1% among films, against a bar of 3.5% and 19% for predicting no change", "least_change_taken_as_resolved": "7%"}, "dielectric constant κ": {"bar": "missed, with an error in a change of 37% (45% among films), against a bar of 15% and 90% for predicting no change", "least_change_taken_as_resolved": "57%"}, "Tauc gap": {"bar": "missed, with an error in a change of 23%, against a bar of 9% and 39% for predicting no change", "least_change_taken_as_resolved": "26%"}, "mean bond length": {"bar": "missed, with an error in a change of 2.7% among films, against a bar of 2% and 22% for predicting no change", "least_change_taken_as_resolved": "4%"}, "mean coordination number": {"bar": "missed, with an error in a change of 13% (15% among films), against a bar of 10% and 69% for predicting no change", "least_change_taken_as_resolved": "17%"}}}, "atoms_in_the_cell": {"Al": 26, "La": 8, "N": 22, "O": 34, "Si": 8}, "density_g_per_cm3": 3.856, "youngs_modulus_gpa": 136.339, "mean_coordination": 4.738, "mean_bond_length_angstrom": 2.045, "formation_energy_ev_per_atom": -2.49, "static_dielectric_constant": 12.189, "refractive_index": 1.917, "tauc_gap_ev": 4.613, "bulk_modulus_gpa": 99.785, "shear_modulus_gpa": 53.581, "electronic_dielectric_constant": 3.574, "hse06_gap_between_levels_at_gamma_ev": 3.797, "failures": [], "structure_from_the_learned_potential": {"cubic_cell_side_angstrom": 10.771, "positions_angstrom": {"Al": [[1.534, 5.587, 2.714], [7.58, 8.806, 6.838], [10.001, 3.718, 0.354], [0.812, 8.173, 9.353], [1.842, 9.162, 6.543], [9.993, 7.565, 6.932], [8.989, 6.546, 9.201], [1.403, 1.186, 5.279], [2.608, 7.81, 1.084], [6.292, 7.22, 2.874], [7.073, 3.002, 5.239], [7.388, 0.902, 7.967], [4.744, 5.056, 1.25], [7.595, 5.713, 6.727], [7.173, 3.047, 2.113], [1.731, 5.477, 0.174], [3.752, 7.855, 4.382], [1.606, 5.481, 5.54], [9.132, 9.733, 9.202], [5.008, 7.552, 6.854], [5.214, 10.197, 2.854], [3.672, 9.132, 9.1], [10.433, 6.777, 1.138], [9.847, 10.584, 6.466], [4.924, 5.249, 5.253], [0.535, 0.691, 10.196]], "La": [[9.488, 4.777, 3.713], [6.433, 8.464, 10.674], [5.015, 10.685, 6.111], [9.658, 3.027, 7.769], [4.785, 1.756, 10.371], [4.476, 5.095, 8.554], [8.241, 10.662, 3.324], [3.989, 2.262, 3.417]], "N": [[2.127, 9.308, 2.095], [6.545, 9.021, 2.362], [5.805, 5.902, 6.75], [0.941, 4.329, 6.984], [8.336, 4.176, 1.251], [6.104, 6.29, 1.008], [0.415, 4.811, 1.337], [8.447, 8.243, 8.454], [3.934, 0.133, 8.659], [0.022, 6.951, 2.919], [3.757, 8.961, 0.138], [9.847, 1.802, 10.728], [8.791, 6.803, 0.272], [3.032, 5.897, 1.507], [10.735, 6.751, 8.394], [1.117, 7.282, 0.129], [3.344, 2.667, 7.911], [4.305, 0.527, 1.652], [3.287, 5.016, 6.167], [1.094, 9.225, 4.7], [10.487, 4.279, 9.451], [4.997, 6.594, 3.985]], "O": [[7.852, 6.277, 2.86], [4.486, 4.025, 10.562], [7.91, 2.679, 3.692], [5.455, 3.578, 4.913], [2.335, 0.198, 6.53], [2.249, 6.841, 4.137], [0.347, 6.83, 5.654], [1.092, 4.569, 4.096], [2.212, 5.329, 9.24], [2.445, 2.565, 5.398], [8.462, 9.912, 5.654], [2.134, 8.713, 8.326], [0.018, 9.193, 7.022], [10.528, 1.264, 5.797], [8.457, 7.165, 6.12], [8.201, 4.305, 5.783], [6.048, 8.631, 5.998], [5.8, 0.759, 3.979], [9.12, 0.396, 8.03], [4.803, 7.82, 8.597], [7.321, 1.469, 1.303], [5.466, 3.584, 2.109], [2.073, 0.622, 0.274], [6.614, 10.169, 7.831], [8.145, 5.265, 8.331], [10.364, 10.382, 2.755], [3.427, 8.202, 6.166], [7.105, 1.864, 6.573], [1.822, 0.797, 3.632], [1.13, 1.214, 8.603], [4.149, 9.522, 4.071], [10.763, 9.729, 9.849], [8.14, 10.358, 10.529], [7.267, 1.807, 9.489]], "Si": [[2.556, 3.562, 6.709], [7.761, 5.799, 1.221], [0.733, 5.192, 8.489], [3.045, 10.304, 1.045], [0.744, 7.656, 4.233], [8.254, 1.225, 10.746], [2.674, 1.086, 8.061], [1.135, 10.115, 3.203]]}}, "structure_relaxed_by_dft": {"cubic_cell_side_angstrom": 10.756, "positions_angstrom": {"Al": [[1.532, 5.596, 2.72], [7.564, 8.78, 6.812], [9.986, 3.72, 0.363], [0.814, 8.167, 9.346], [1.84, 9.148, 6.54], [9.968, 7.57, 6.935], [8.989, 6.528, 9.189], [1.414, 1.176, 5.27], [2.607, 7.798, 1.086], [6.28, 7.205, 2.872], [7.071, 2.983, 5.225], [7.372, 0.888, 7.945], [4.727, 5.059, 1.264], [7.596, 5.692, 6.709], [7.157, 3.034, 2.11], [1.72, 5.468, 0.174], [3.743, 7.834, 4.376], [1.597, 5.484, 5.538], [9.119, 9.716, 9.182], [4.99, 7.526, 6.853], [5.195, 10.185, 2.859], [3.673, 9.12, 9.09], [10.419, 6.778, 1.144], [9.837, 10.58, 6.453], [4.918, 5.233, 5.239], [0.53, 0.693, 10.18]], "La": [[9.482, 4.763, 3.698], [6.407, 8.457, 10.676], [5.003, 10.657, 6.099], [9.651, 2.996, 7.816], [4.795, 1.754, 10.376], [4.491, 5.042, 8.545], [8.217, 10.621, 3.318], [3.971, 2.284, 3.417]], "N": [[2.12, 9.297, 2.085], [6.527, 9.004, 2.363], [5.802, 5.881, 6.734], [0.941, 4.32, 6.979], [8.318, 4.164, 1.247], [6.095, 6.281, 1.003], [0.405, 4.818, 1.353], [8.466, 8.22, 8.411], [3.945, 0.14, 8.656], [0.007, 6.951, 2.922], [3.763, 8.952, 0.145], [9.828, 1.81, 10.693], [8.78, 6.788, 0.268], [3.018, 5.889, 1.506], [10.732, 6.747, 8.386], [1.118, 7.272, 0.133], [3.353, 2.672, 7.903], [4.301, 0.529, 1.65], [3.283, 5.014, 6.148], [1.084, 9.23, 4.685], [10.509, 4.282, 9.459], [4.978, 6.563, 3.964]], "O": [[7.836, 6.256, 2.856], [4.456, 4.014, 10.567], [7.899, 2.65, 3.683], [5.451, 3.563, 4.906], [2.341, 0.198, 6.526], [2.234, 6.842, 4.131], [0.344, 6.833, 5.66], [1.091, 4.569, 4.092], [2.226, 5.341, 9.227], [2.454, 2.558, 5.394], [8.45, 9.904, 5.645], [2.135, 8.712, 8.32], [0.023, 9.191, 7.006], [10.523, 1.275, 5.798], [8.446, 7.147, 6.095], [8.199, 4.287, 5.761], [6.03, 8.598, 5.982], [5.779, 0.76, 3.983], [9.105, 0.393, 8.016], [4.799, 7.802, 8.593], [7.286, 1.471, 1.276], [5.459, 3.588, 2.111], [2.065, 0.629, 0.275], [6.611, 10.135, 7.819], [8.154, 5.247, 8.312], [10.343, 10.383, 2.721], [3.414, 8.18, 6.161], [7.081, 1.86, 6.564], [1.81, 0.811, 3.611], [1.131, 1.227, 8.589], [4.134, 9.498, 4.065], [10.744, 9.722, 9.835], [8.117, 10.349, 10.498], [7.264, 1.819, 9.453]], "Si": [[2.555, 3.565, 6.7], [7.745, 5.785, 1.211], [0.746, 5.194, 8.47], [3.039, 10.295, 1.044], [0.729, 7.657, 4.233], [8.239, 1.231, 10.718], [2.683, 1.092, 8.056], [1.125, 10.11, 3.184]]}}, "run_times": ["melt and quench on the learned potential PET-MAD-S 1.6 (with VASP's single points, to correct its pressure), 6 runs (96 to 103 atoms): 6,223 to 7,053 s each on 4 vCPUs (AMD EPYC).", "r²SCAN+rVV10 relaxation in VASP, 6 runs (96 to 103 atoms): 309 to 1,131 s each on 16 vCPUs (AMD EPYC, Intel Xeon).", "r²SCAN response to a field in VASP, 4 runs (96 to 98 atoms): 1,545 to 2,170 s each on 16 vCPUs (AMD EPYC).", "r²SCAN+rVV10 force constants in VASP, 4 runs (96 to 98 atoms): 661 to 700 s each on 16 vCPUs (AMD EPYC, Intel Xeon).", "r²SCAN+rVV10 elastic constants in VASP, 6 runs (96 to 103 atoms): 813 to 1,314 s each on 16 vCPUs (AMD EPYC).", "HSE06 levels in VASP, 4 runs (96 to 98 atoms): 114 to 199 s each on 16 vCPUs (AMD EPYC, Intel Xeon).", "r²SCAN optical spectrum in VASP, 4 runs (96 to 98 atoms): 555 to 683 s each on 16 vCPUs (AMD EPYC)."]}